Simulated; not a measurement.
{"material": "amorphous As₉Se₉₁", "family": "selector and phase-change alloys", "design": {"base": "Se", "second": "As", "second_percent": 9, "third": null, "third_percent": 0, "fourth": null, "fourth_percent": 0}, "nominal_atomic_percent": {"As": 9.0, "Se": 91.0}, "method": "One cell of this glass, which learned potentials quenched from the melt and DFT then relaxed. One cell's values scatter about the glass's. The melts were cooled under a load, which was chosen to bring six trial glasses near their measured densities. So fast a quench leaves more disorder than a real glass has, and the composition may really crystallise or unmix. VASP then calculated the cells in r²SCAN+rVV10 at one k-point, without spin. A cell counts as relaxed if no force is over 0.15 eV/Å. A learned potential proposes how the ions follow a strain or a field, and directions in which it slides are pinned. That can leave one cell's modulus a fifth too high. The moduli are Voigt's averages, an upper bound. Neighbours are counted within 0.4 Å of the sum of their covalent radii but not across four-membered rings, and their means are over the atoms. The mean bond length averages each kind of bond's median. The formation energy is from the elements' crystals and molecules, whose runs had their own cutoff and k-meshes, with no correction. The electrons' responses are plain r²SCAN's. The spectrum is of independent electrons on a finer mesh, with the empty bands raised by HSE06's shift. Tauc's line is fitted where α is 100,000 to 400,000 per cm. The index is at 1550 nm, from that spectrum alone. The index leaves out the defects' absorption, below the Tauc gap or under 0.25 eV in r²SCAN. A nearly gapless cell's index can be a fifth from the others'.", "check_against_measurements": {"summary": "Against measurements on chalcogenide films and glasses, this method's mean error, and its root-mean-square error in a change, were: density 3% low and 4% (32 cases, and 1 with no value); Young's modulus 14% low and 20% (32 cases); index 7% high and 11% (18 cases); dielectric constant κ 4% high and 24% (8 cases, and 2 with no value); Tauc gap 22% low and 29% (27 cases). Over amorphous materials of all sorts, they were 1% high and 2% for 50 bond lengths, and 1% high and 13% for 53 coordination numbers. Between like materials the Tauc gap did no better than predicting no change. There were too few cases to judge dielectric constant κ. No formation energy or thermal conductivity was compared.", "properties": {"density": {"bar": "met", "least_change_taken_as_resolved": "10%"}, "Young's modulus": {"bar": "missed, with an error in a change of 20%, against a bar of 13% and 44% for predicting no change", "least_change_taken_as_resolved": "22%"}, "refractive index": {"bar": "missed, with an error in a change of 11%, against a bar of 3.5% and 22% for predicting no change", "least_change_taken_as_resolved": "13%"}, "mean bond length": {"bar": "missed, with an error in a change of 2.7% among films, against a bar of 2% and 22% for predicting no change", "least_change_taken_as_resolved": "4%"}, "mean coordination number": {"bar": "missed, with an error in a change of 13% (15% among films), against a bar of 10% and 69% for predicting no change", "least_change_taken_as_resolved": "17%"}}, "failed": {"Tauc gap, between like materials": "an error in a change of 29%, against a bar of 9% and 24% for predicting no change"}}, "atoms_in_the_cell": {"As": 10, "Se": 93}, "density_g_per_cm3": 4.201, "youngs_modulus_gpa": 11.719, "mean_coordination": 2.117, "mean_bond_length_angstrom": 2.378, "formation_energy_ev_per_atom": 0.066, "static_dielectric_constant": 9.32, "refractive_index": 2.679, "tauc_gap_ev": 1.465, "bulk_modulus_gpa": 10.746, "shear_modulus_gpa": 4.445, "electronic_dielectric_constant": 7.209, "hse06_gap_between_levels_at_gamma_ev": 1.696, "failures": [], "structure_from_the_learned_potential": {"cubic_cell_side_angstrom": 14.661, "positions_angstrom": {"As": [[5.947, 9.511, 11.181], [8.478, 5.689, 0.229], [5.369, 2.105, 2.451], [13.901, 4.762, 3.584], [3.869, 1.085, 10.161], [6.707, 2.56, 10.832], [12.812, 8.612, 12.799], [8.597, 11.606, 6.081], [5.022, 5.222, 0.607], [1.278, 11.655, 6.884]], "Se": [[5.513, 14.233, 5.641], [11.806, 1.769, 2.572], [7.416, 1.094, 14.082], [10.911, 11.237, 3.806], [3.403, 1.353, 7.818], [10.927, 3.558, 12.763], [0.726, 7.966, 10.547], [13.415, 6.363, 5.336], [3.6, 9.066, 5.654], [10.785, 13.82, 10.789], [3.695, 8.654, 11.691], [10.241, 6.829, 7.263], [2.107, 8.847, 8.824], [9.357, 8.634, 1.949], [10.144, 0.339, 6.456], [11.949, 8.286, 10.482], [3.591, 14.457, 4.184], [14.34, 7.772, 1.547], [2.968, 11.268, 5.159], [6.969, 6.265, 5.773], [14.443, 13.659, 13.677], [13.439, 2.445, 0.7], [9.61, 10.407, 7.907], [5.436, 11.97, 8.301], [5.456, 6.469, 9.604], [9.626, 8.258, 10.831], [7.637, 6.967, 2.085], [9.555, 8.84, 14.288], [6.669, 4.29, 6.98], [12.42, 10.633, 2.068], [6.975, 9.996, 5.394], [0.122, 2.088, 6.209], [1.417, 1.01, 10.878], [1.705, 7.775, 5.054], [13.294, 12.073, 8.815], [7.887, 11.714, 13.319], [12.701, 6.188, 2.07], [0.996, 5.582, 10.22], [12.243, 12.673, 14.131], [4.321, 13.685, 2.153], [6.748, 0.366, 11.935], [12.816, 14.198, 9.644], [4.385, 3.262, 11.081], [13.668, 5.198, 7.33], [5.986, 11.29, 3.561], [5.391, 11.812, 10.619], [7.093, 3.693, 3.122], [4.84, 9.638, 2.378], [11.247, 7.225, 13.911], [9.245, 6.233, 5.23], [2.312, 10.494, 12.254], [8.858, 12.533, 0.681], [2.472, 6.555, 3.145], [8.616, 3.527, 1.37], [5.942, 9.258, 0.366], [14.149, 9.457, 3.196], [6.538, 5.668, 13.458], [13.022, 0.031, 3.708], [1.315, 5.232, 7.985], [12.357, 11.905, 6.664], [8.648, 1.421, 4.96], [12.122, 1.708, 13.589], [1.168, 0.498, 7.569], [3.051, 6.02, 14.08], [1.996, 1.171, 13.12], [2.443, 11.838, 0.989], [8.944, 6.106, 11.32], [14.33, 6.839, 13.021], [11.141, 8.944, 6.861], [9.544, 1.503, 8.428], [4.204, 5.34, 4.173], [5.943, 8.673, 8.918], [0.432, 9.419, 7.251], [7.442, 5.321, 9.149], [9.443, 14.641, 14.462], [0.386, 1.313, 4.023], [5.652, 11.338, 13.894], [14.265, 12.159, 5.22], [3.77, 3.009, 4.067], [1.438, 10.043, 14.37], [0.611, 13.359, 1.148], [10.421, 13.4, 3.213], [11.463, 11.963, 12.089], [11.802, 3.609, 4.065], [0.76, 3.243, 13.426], [7.528, 12.973, 7.828], [7.338, 14.311, 4.164], [10.887, 3.401, 8.332], [4.739, 2.861, 0.27], [6.291, 1.449, 8.776], [1.572, 4.557, 0.504], [12.76, 2.938, 9.701], [12.611, 4.519, 11.434]]}}, "structure_relaxed_by_dft": {"cubic_cell_side_angstrom": 14.734, "positions_angstrom": {"As": [[6.264, 9.019, 10.967], [8.69, 5.713, 14.686], [5.523, 2.177, 2.202], [13.445, 4.968, 3.639], [3.657, 1.28, 9.898], [6.573, 2.279, 11.365], [13.009, 8.912, 12.893], [8.507, 11.529, 6.117], [5.219, 5.213, 0.31], [1.29, 11.632, 6.829]], "Se": [[5.136, 13.877, 5.494], [11.661, 2.016, 2.492], [6.688, 14.666, 14.629], [10.853, 11.333, 4.033], [3.675, 1.924, 7.57], [10.652, 3.585, 12.407], [0.978, 8.01, 10.308], [13.168, 6.506, 5.485], [3.485, 9.158, 5.47], [11.025, 13.942, 11.311], [4.145, 8.114, 11.82], [10.257, 6.972, 7.799], [2.086, 8.743, 8.39], [9.397, 8.663, 1.86], [9.786, 0.141, 6.649], [12.844, 8.936, 10.488], [3.321, 14.631, 4.089], [14.122, 7.954, 1.834], [2.666, 11.238, 4.823], [7.306, 5.806, 5.885], [0.086, 13.793, 14.582], [13.269, 2.981, 0.288], [9.502, 10.577, 8.075], [5.333, 11.627, 8.354], [5.323, 6.087, 9.609], [10.575, 9.518, 11.078], [7.902, 6.835, 1.959], [9.357, 9.46, 14.402], [7.092, 3.932, 7.299], [12.571, 11.01, 2.389], [7.073, 9.735, 5.469], [0.387, 2.412, 5.629], [1.051, 2.095, 10.207], [1.79, 7.589, 4.895], [13.359, 12.185, 9.124], [8.172, 11.477, 14.084], [12.315, 6.484, 2.148], [1.079, 5.579, 10.087], [12.504, 13.702, 0.055], [3.914, 14.177, 1.871], [6.49, 14.71, 12.292], [13.044, 14.27, 10.123], [4.298, 3.155, 11.3], [13.427, 5.036, 7.296], [6.319, 10.891, 3.485], [5.651, 11.351, 10.672], [7.431, 3.583, 2.754], [4.981, 9.305, 2.451], [11.579, 6.993, 13.38], [9.629, 6.091, 5.705], [2.847, 10.06, 12.299], [9.275, 12.818, 1.633], [2.626, 6.622, 2.915], [8.787, 3.448, 0.855], [5.932, 8.813, 0.334], [14.048, 9.576, 3.539], [6.763, 5.733, 13.237], [13.247, 0.416, 3.293], [1.021, 5.087, 7.852], [12.46, 12.232, 6.959], [8.336, 1.328, 5.15], [11.859, 1.885, 13.535], [1.66, 0.872, 6.895], [3.034, 5.949, 14.149], [0.816, 1.461, 12.406], [2.926, 12.107, 1.197], [9.976, 7.329, 11.629], [0.21, 7.537, 13.364], [11.138, 9.07, 7.271], [9.452, 1.244, 8.714], [4.591, 5.58, 3.714], [5.851, 8.236, 8.716], [0.24, 9.478, 7.08], [7.362, 4.947, 9.404], [9.024, 0.057, 0.369], [0.52, 1.662, 3.386], [5.836, 10.841, 13.907], [14.32, 12.797, 5.566], [4.124, 3.266, 3.878], [1.629, 9.299, 14.123], [0.689, 12.348, 1.688], [10.501, 13.598, 3.666], [11.649, 12.426, 12.986], [11.467, 3.649, 4.17], [0.396, 3.623, 13.353], [7.22, 12.885, 7.758], [7.048, 14.32, 4.243], [10.632, 3.208, 8.383], [4.921, 2.895, 14.717], [6.206, 1.103, 9.317], [1.657, 4.421, 0.526], [12.725, 2.883, 9.565], [12.41, 4.557, 11.177]]}}, "run_times": ["melt and quench on a learned NEP in LAMMPS, and an anneal on PET-MAD-S 1.6, 6 runs (97 to 104 atoms): 795 to 1,091 s each on 4 vCPUs (AMD EPYC, Intel Xeon).", "r²SCAN+rVV10 relaxation in VASP, 6 runs (97 to 104 atoms): 626 to 3,206 s each on 16 vCPUs (AMD EPYC, Intel Xeon).", "r²SCAN response to a field in VASP, 4 runs (98 to 104 atoms): 1,360 to 2,953 s each on 16 vCPUs (AMD EPYC, Intel Xeon).", "r²SCAN+rVV10 force constants in VASP, 4 runs (98 to 104 atoms): 493 to 861 s each on 16 vCPUs (AMD EPYC, Intel Xeon).", "r²SCAN+rVV10 elastic constants in VASP, with no result: 1,442 s on 16 vCPUs (AMD EPYC).", "HSE06 levels in VASP, 4 runs (98 to 104 atoms): 218 to 396 s each on 16 vCPUs (AMD EPYC).", "r²SCAN optical spectrum in VASP, 4 runs (98 to 104 atoms): 416 to 810 s each on 16 vCPUs (AMD EPYC, Intel Xeon).", "r²SCAN+rVV10 elastic constants in VASP, 5 runs (97 to 103 atoms): 1,001 to 1,856 s each on 16 vCPUs (AMD EPYC)."]}